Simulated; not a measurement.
{"formula": "Li2NiTiO4", "space_group": "P2/m", "property": "refractive index and optical absorption", "method": {"name": "r²SCAN+U by independent particles, moved to HSE06's gap, without excitons, local fields, phonons or spin–orbit coupling", "program": "dft", "known_error": "We have no test on magnets, and in our tests on 54 other crystals with direct gaps over 1.2 eV, it missed the refractive index measured below the gap by 3% on average."}, "notes": ["In a magnet one shift for all transitions is crude, and those within an ion's own shell, which colour many such crystals, are missing.", "The onsets share the error of HSE06's gap. In our tests on 44 magnetic insulators of 3d metals, HSE06 missed the measured gap, mostly an edge of absorption, by 0.7 eV on average, and was usually too wide.", "The remaining notes are on the crystal's structure and ground state.", "In our tests on oxides of divalent Mn or Ni, the gap in r²SCAN with a U was mostly too narrow, by up to 1.8 eV.", "r²SCAN+U can choose the wrong magnetic order, or give one to a crystal that really has none."], "caution": "Some of these results are doubtful; see the notes after them.", "values": {"refractive_index_at_long_wavelengths": 2.09, "electronic_permittivity": 4.36, "refractive_index_at_589_nm": 2.15, "refractive_index_at_589_nm_by_polarisation": {"at 35° from c": 2.01, "along b": 2.17, "at 17° from a": 2.27}, "birefringence_at_long_wavelengths": 0.218, "birefringence_at_589_nm": 0.258, "abbe_number": 22, "onset_of_direct_absorption_at_1_per_μm_eV": 3.97, "onset_above_band_gap_eV": 0.82, "onset_of_direct_absorption_at_10_per_μm_eV": 4.11, "direct_absorption_at_589_nm_per_μm": 0, "efficiency_of_an_ideal_solar_cell_0.5_μm_thick_by_direct_absorption_percent": 0.7}, "structure": {"cell": {"a": 5.062, "b": 2.952, "c": 5.077, "beta": 108.88}, "sites": [["Li", "1a", 0, 0, 0], ["Li", "1e", 0.5, 0.5, 0], ["Ni", "1f", 0, 0.5, 0.5], ["Ti", "1g", 0.5, 0, 0.5], ["O", "2m", 0.2582, 0, 0.7282], ["O", "2n", 0.2739, 0.5, 0.2698]], "relaxed_in": "r²SCAN+U (U = 2.4 eV on Ni and 1.4 eV on Ti)", "starting_structure": "a calculated one from the Materials Project"}, "ground_state": {"method": "r²SCAN+U", "program": "dft", "energy_above_hull_meV_per_atom": 38, "magnetic_order": "antiferromagnetic"}, "notes_on_the_results": {"notes": ["Every transition is moved up by 0.99 eV, which makes the least direct gap 3.16 eV, as in HSE06. That is also its band gap, to within 0.02 eV.", "The transition across r²SCAN+U's least direct gap is forbidden or nearly so: its Kane energy 2|p|²/m is under 0.01 eV. The first transition at that point whose mean Kane energy is 1 eV or more lies 2.37 eV higher.", "Direct absorption that is under 1 per μm, but can still matter in a thick piece, begins at the least direct gap of 3.16 eV.", "Some polarisation reaches 1 per μm at 3.25 eV, but from 3.35 to 3.78 eV none does, and only at 4.13 eV do they all. The first polarisation lies along b and the last at 35° from c, 90° apart. In between, the strongest absorption falls back to 0.19 per μm, at 3.50 eV.", "Up to 10 eV, the mean ε₂, smoothed by 0.1 eV, has 5 peaks, of which the lowest in energy and the most prominent are 3.2 at 4.5 eV, 3.7 at 5.6 eV, 4.1 at 6.9 eV and 5.7 at 7.9 eV.", "Sunlight (AM1.5G) offers 1.2 mA/cm² above the band gap of 3.14 eV, of which a film 500 nm thick on a mirror, with no reflection at its front, absorbs 0.3. With only the radiative loss of a perfect absorber with that gap, a film's efficiency would be 0.7%.", "A weaker band lies below the main absorption, and the onset at 1 per μm may be either's."]}, "run_times": {"this_property": ["HSE06 single point with band energies (16 atoms, 48 k-points, bands at 1 k-point, spin-polarised): 31 s on 16 vCPUs (AMD EPYC).", "r²SCAN+U single point with independent-particle optics (16 atoms, 280 k-points, 140-point k-mesh for the optics, 118 bands, k·p interpolation between the k-points, spin-polarised): 36 s on 16 vCPUs (Intel Xeon).", "r²SCAN+U single point with independent-particle optics (16 atoms, 280 k-points, 1 k-point for the optics, 41 empty bands, spin-polarised): 25 s on 16 vCPUs (Intel Xeon).", "Together these used 25 vCPU-minutes."]}}